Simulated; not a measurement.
{"material": "amorphous Al₅₅Si₄₅ oxide", "family": "silicate glasses and oxynitrides", "design": {"base": "Al", "second": "Si", "second_percent": 45, "third": null, "third_percent": 0, "fourth": null, "fourth_percent": 0, "nitrogen": 0}, "nominal_atomic_percent": {"Al": 20.18, "O": 63.3, "Si": 16.51}, "method": "One cell of this glass, which learned potentials quenched from the melt and DFT then relaxed. One cell's values scatter about the glass's. Springs kept the hot anions from pairing. So fast a quench leaves more disorder than a real glass has, and the composition may really crystallise or unmix. VASP then calculated the cells in r²SCAN+rVV10 at one k-point, without spin. A cell counts as relaxed if no force is over 0.15 eV/Å. A learned potential proposes how the ions follow a strain or a field, and directions in which it slides are pinned. That can leave one cell's modulus a fifth too high. The moduli are Voigt's averages, an upper bound. Neighbours are counted within 1.32 times the cation's usual distance to its three nearest anions, and their means are over the cations. The mean bond length averages each kind of bond's median. The formation energy is from the elements' crystals and molecules, whose runs had their own cutoff and k-meshes, with no correction. The electrons' responses are plain r²SCAN's. The spectrum is of independent electrons on a finer mesh, with the empty bands raised by HSE06's shift. Tauc's line is fitted where α is 30,000 to 200,000 per cm, and no gap is given where it ends well below the cells' lowest transitions. The index is at 633 nm, from ε∞ in a finite field, with that spectrum's dispersion.", "check_against_measurements": {"summary": "Against measurements on dense films and bulk glasses of oxides and oxynitrides, this method's mean error, and its root-mean-square error in a change, were: density 1% low and 5% (45 cases); Young's modulus 18% low and 21% (29 cases); index 1% high and 3% (34 cases); dielectric constant κ 3% low and 37% (76 cases); Tauc gap 13% low and 23% (31 cases, and 1 with no value). Over amorphous materials of all sorts, they were 1% high and 2% for 50 bond lengths, and 1% high and 13% for 53 coordination numbers. No formation energy or thermal conductivity was compared.", "properties": {"density": {"bar": "met", "least_change_taken_as_resolved": "12%"}, "Young's modulus": {"bar": "missed, with an error in a change of 21% (23% among films), against a bar of 11% and 64% for predicting no change", "least_change_taken_as_resolved": "26%"}, "refractive index": {"bar": "missed, with an error in a change of 4.1% among films, against a bar of 3.5% and 19% for predicting no change", "least_change_taken_as_resolved": "7%"}, "dielectric constant κ": {"bar": "missed, with an error in a change of 37% (45% among films), against a bar of 15% and 90% for predicting no change", "least_change_taken_as_resolved": "45%"}, "Tauc gap": {"bar": "missed, with an error in a change of 23%, against a bar of 9% and 39% for predicting no change", "least_change_taken_as_resolved": "26%"}, "mean bond length": {"bar": "missed, with an error in a change of 2.7% among films, against a bar of 2% and 22% for predicting no change", "least_change_taken_as_resolved": "4%"}, "mean coordination number": {"bar": "missed, with an error in a change of 13% (15% among films), against a bar of 10% and 69% for predicting no change", "least_change_taken_as_resolved": "17%"}}}, "atoms_in_the_cell": {"Al": 20, "O": 62, "Si": 16}, "density_g_per_cm3": 2.76, "youngs_modulus_gpa": 104.402, "mean_coordination": 4.25, "mean_bond_length_angstrom": 1.73, "formation_energy_ev_per_atom": -3.048, "static_dielectric_constant": 6.612, "refractive_index": 1.591, "tauc_gap_ev": 6.118, "bulk_modulus_gpa": 70.376, "shear_modulus_gpa": 41.669, "electronic_dielectric_constant": 2.498, "hse06_gap_between_levels_at_gamma_ev": 5.816, "failures": [], "structure_from_the_learned_potential": {"cubic_cell_side_angstrom": 10.62, "positions_angstrom": {"Al": [[3.311, 7.586, 0.221], [9.026, 1.029, 10.436], [4.728, 2.691, 6.84], [8.208, 4.72, 4.077], [8.92, 9.829, 6.395], [1.041, 9.144, 4.429], [4.443, 2.219, 2.763], [9.531, 7.432, 2.583], [5.495, 5.598, 5.972], [3.532, 7.984, 4.804], [1.083, 1.801, 5.455], [3.979, 2.629, 9.893], [3.234, 4.63, 4.576], [1.6, 6.943, 2.784], [6.963, 7.593, 4.89], [6.147, 0.915, 0.832], [1.981, 3.331, 8.052], [3.676, 10.557, 8.142], [6.254, 8.585, 7.696], [8.453, 7.422, 8.633]], "O": [[3.858, 1.031, 6.677], [6.208, 2.042, 7.415], [2.031, 8.28, 5.782], [6.115, 7.718, 3.374], [6.755, 7.763, 9.206], [2.984, 6.937, 9.278], [8.54, 3.58, 6.63], [4.235, 1.477, 4.256], [8.08, 8.79, 7.513], [7.958, 0.62, 3.53], [1.778, 2.794, 9.76], [4.96, 7.648, 0.485], [7.663, 3.543, 9.061], [0.26, 6.897, 1.474], [10.129, 2.264, 4.861], [8.511, 3.464, 2.34], [8.565, 5.858, 7.948], [3.77, 3.136, 8.245], [7.02, 5.723, 4.957], [0.847, 5.625, 9.826], [3.465, 0.798, 9.743], [8.801, 8.973, 2.301], [4.291, 0.874, 1.491], [4.329, 9.518, 5.089], [8.188, 8.973, 4.886], [7.945, 1.27, 1.184], [7.337, 7.398, 0.968], [3.829, 3.945, 2.932], [3.019, 6.247, 1.549], [6.353, 9.881, 0.358], [1.779, 5.519, 3.842], [7.932, 0.935, 9.14], [8.459, 0.862, 6.259], [6.128, 2.2, 2.315], [5.665, 5.471, 1.971], [2.507, 8.344, 3.376], [10.607, 9.471, 6.515], [2.783, 9.227, 0.582], [1.246, 2.139, 7.11], [5.129, 9.709, 8.189], [1.996, 0.285, 4.93], [4.05, 3.929, 0.438], [1.792, 1.074, 1.093], [9.382, 5.058, 0.533], [10.111, 2.507, 0.43], [0.159, 7.654, 3.781], [9.527, 7.509, 9.968], [5.946, 7.504, 6.338], [6.193, 4.84, 7.38], [8.212, 6.18, 2.862], [2.21, 9.689, 8.02], [4.046, 6.273, 4.989], [4.492, 3.971, 5.654], [0.799, 7.393, 7.903], [1.95, 5.008, 7.592], [7.661, 2.903, 4.394], [5.734, 2.013, 10.056], [10.606, 0.502, 9.898], [0.473, 3.878, 2.344], [1.795, 3.34, 4.688], [10.344, 10.255, 4.003], [9.898, 4.876, 4.462]], "Si": [[3.637, 0.333, 5.186], [9.794, 3.784, 1.396], [10.297, 6.309, 0.034], [4.132, 4.985, 1.633], [7.693, 2.046, 2.788], [1.72, 6.237, 8.589], [0.881, 1.689, 10.509], [3.064, 0.156, 0.615], [8.849, 9.9, 3.589], [6.689, 6.705, 2.263], [0.653, 4.29, 3.929], [6.324, 8.314, 0.079], [7.735, 4.51, 7.731], [6.897, 2.114, 8.842], [8.703, 2.31, 5.631], [1.274, 8.748, 7.168]]}}, "structure_relaxed_by_dft": {"cubic_cell_side_angstrom": 10.603, "positions_angstrom": {"Al": [[3.292, 7.57, 0.215], [9.008, 1.024, 10.419], [4.715, 2.675, 6.823], [8.196, 4.718, 4.07], [8.923, 9.804, 6.363], [1.023, 9.142, 4.459], [4.42, 2.231, 2.744], [9.519, 7.42, 2.597], [5.492, 5.591, 5.968], [3.547, 7.976, 4.783], [1.08, 1.795, 5.444], [3.962, 2.619, 9.878], [3.234, 4.629, 4.578], [1.595, 6.945, 2.797], [6.952, 7.588, 4.877], [6.128, 0.915, 0.835], [1.976, 3.312, 8.035], [3.66, 10.537, 8.13], [6.26, 8.584, 7.678], [8.459, 7.417, 8.629]], "O": [[3.853, 1.022, 6.667], [6.203, 2.046, 7.391], [2.071, 8.25, 5.783], [6.114, 7.717, 3.357], [6.758, 7.762, 9.184], [2.978, 6.918, 9.25], [8.527, 3.579, 6.63], [4.211, 1.491, 4.239], [8.095, 8.771, 7.492], [7.923, 0.617, 3.526], [1.779, 2.79, 9.748], [4.943, 7.637, 0.468], [7.654, 3.526, 9.062], [0.266, 6.873, 1.493], [10.113, 2.271, 4.848], [8.492, 3.465, 2.348], [8.586, 5.842, 7.972], [3.761, 3.119, 8.227], [7.008, 5.719, 4.946], [0.846, 5.613, 9.817], [3.444, 0.792, 9.725], [8.79, 8.954, 2.278], [4.28, 0.876, 1.483], [4.346, 9.51, 5.07], [8.18, 8.961, 4.862], [7.927, 1.275, 1.182], [7.322, 7.371, 0.952], [3.817, 3.95, 2.937], [3.009, 6.237, 1.543], [6.343, 9.864, 0.367], [1.781, 5.516, 3.846], [7.918, 0.915, 9.119], [8.462, 0.853, 6.251], [6.105, 2.207, 2.307], [5.653, 5.458, 1.973], [2.504, 8.342, 3.374], [0.017, 9.424, 6.416], [2.756, 9.206, 0.578], [1.235, 2.114, 7.104], [5.116, 9.689, 8.178], [1.99, 0.278, 4.928], [4.037, 3.9, 0.451], [1.783, 1.078, 1.106], [9.36, 5.056, 0.536], [10.087, 2.502, 0.432], [0.157, 7.65, 3.799], [9.53, 7.523, 9.969], [5.943, 7.504, 6.325], [6.194, 4.863, 7.388], [8.204, 6.169, 2.856], [2.191, 9.675, 8.011], [4.055, 6.265, 4.976], [4.493, 3.967, 5.654], [0.781, 7.374, 7.884], [1.93, 4.987, 7.568], [7.64, 2.901, 4.396], [5.714, 1.997, 10.032], [10.588, 0.49, 9.888], [0.471, 3.873, 2.349], [1.797, 3.334, 4.692], [10.331, 10.261, 3.958], [9.881, 4.883, 4.464]], "Si": [[3.638, 0.334, 5.169], [9.774, 3.782, 1.4], [10.284, 6.306, 0.045], [4.119, 4.976, 1.631], [7.668, 2.048, 2.786], [1.707, 6.217, 8.567], [0.875, 1.686, 10.496], [3.05, 0.152, 0.617], [8.832, 9.892, 3.56], [6.682, 6.689, 2.253], [0.653, 4.288, 3.939], [6.313, 8.3, 0.073], [7.731, 4.508, 7.741], [6.883, 2.099, 8.827], [8.686, 2.309, 5.629], [1.286, 8.715, 7.144]]}}, "run_times": ["melt and quench on the learned potential PET-MAD-S 1.6 (with VASP's single points, to correct its pressure), 6 runs (98 to 101 atoms): 2,714 to 7,546 s each on 4 vCPUs (AMD EPYC, Intel Xeon).", "r²SCAN+rVV10 relaxation in VASP, 6 runs (98 to 101 atoms): 190 to 338 s each on 16 vCPUs (AMD EPYC, Intel Xeon).", "r²SCAN response to a field in VASP, 4 runs (98 to 101 atoms): 876 to 1,297 s each on 16 vCPUs (AMD EPYC).", "r²SCAN+rVV10 force constants in VASP, 4 runs (98 to 101 atoms): 350 to 578 s each on 16 vCPUs (AMD EPYC, Intel Xeon).", "r²SCAN+rVV10 elastic constants in VASP, 5 runs (98 to 101 atoms): 525 to 817 s each on 16 vCPUs (AMD EPYC, Intel Xeon).", "HSE06 levels in VASP, 4 runs (98 to 101 atoms): 114 to 176 s each on 16 vCPUs (AMD EPYC).", "r²SCAN optical spectrum in VASP, 4 runs (98 to 101 atoms): 331 to 542 s each on 16 vCPUs (AMD EPYC, Intel Xeon).", "r²SCAN+rVV10 elastic constants in VASP, with no result: 901 s on 16 vCPUs (AMD EPYC)."]}